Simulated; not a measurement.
{"material": "amorphous Hf₅₈La₂₁Si₂₁ oxide", "nominal_atomic_percent": {"Hf": 20.03, "La": 7.25, "O": 65.46, "Si": 7.25}, "how_its_cells_were_made": "The learned potential PET-MAD-S 1.6 cooled 6 melts of about 100 atoms (starting temperature 4000 to 4400 K) at 88 to 98 K/ps, with its pressure corrected to DFT's, to 45% of their starting temperature, and then to 300 K in a few ps. VASP, in r²SCAN+rVV10 without spin, then relaxed each glass's atoms and volume at 0 K. Springs kept the hot anions from pairing. So fast a quench leaves more disorder than a real glass has, and the composition may really crystallise or unmix.", "cell": "Number 4 of 6. One cell's values scatter about the glass's.", "atoms_in_the_cell": {"Hf": 20, "La": 8, "O": 66, "Si": 7}, "structure": {"method": "A learned potential's quench, last relaxed in r²SCAN+rVV10 by our DFT code.", "cubic_cell_side_angstrom": 10.956, "positions_angstrom": {"Hf": [[4.92, 5.26, 1.71], [10.31, 9.58, 6.14], [4.46, 2.24, 7.65], [5.19, 7.76, 5.97], [2.09, 3.04, 1.42], [1.52, 7.16, 4.54], [7.17, 3.89, 7.46], [9.86, 2.44, 1.03], [10.04, 4.99, 9.79], [9.24, 1.64, 8.58], [4.4, 5.33, 8.89], [8.77, 8.04, 3.95], [10.23, 5.62, 2.06], [1.36, 3.0, 8.52], [7.1, 10.85, 7.46], [6.98, 3.72, 10.75], [7.1, 5.27, 4.14], [2.26, 8.06, 7.65], [6.56, 10.23, 4.33], [1.96, 0.71, 6.14]], "La": [[8.95, 1.91, 4.97], [7.24, 7.24, 9.26], [2.19, 7.28, 0.69], [10.08, 5.56, 6.32], [0.27, 10.83, 2.94], [5.03, 2.57, 4.18], [1.59, 0.09, 9.99], [7.28, 10.59, 0.24]], "O": [[9.02, 0.3, 6.81], [5.1, 0.35, 8.18], [9.46, 8.46, 10.41], [0.46, 4.8, 8.35], [2.46, 10.65, 4.32], [0.67, 9.11, 0.96], [10.38, 2.97, 9.88], [9.64, 6.71, 8.65], [5.06, 4.94, 3.67], [3.24, 3.86, 8.14], [1.35, 2.76, 6.24], [3.2, 7.31, 5.8], [9.35, 10.21, 1.39], [4.71, 9.25, 4.39], [0.69, 1.32, 1.06], [6.16, 9.32, 9.01], [5.69, 3.51, 9.08], [7.75, 5.2, 6.09], [0.22, 1.16, 8.37], [0.02, 6.13, 0.17], [2.66, 1.29, 8.1], [0.11, 0.42, 5.21], [2.58, 8.25, 3.18], [9.18, 3.25, 7.27], [7.18, 1.9, 7.83], [10.9, 8.61, 4.21], [6.64, 0.86, 5.46], [3.83, 1.49, 5.87], [5.47, 3.53, 6.42], [3.39, 9.64, 9.7], [3.66, 1.87, 1.97], [3.06, 6.73, 9.13], [9.07, 5.93, 3.78], [8.62, 10.05, 4.38], [4.14, 8.96, 7.4], [0.22, 3.84, 1.67], [8.13, 2.04, 10.77], [6.99, 8.8, 2.74], [9.85, 9.23, 8.03], [3.63, 10.21, 2.01], [9.12, 7.85, 5.87], [5.15, 0.5, 0.2], [8.23, 10.93, 9.18], [6.88, 8.17, 0.32], [1.43, 5.22, 5.18], [0.96, 8.25, 9.32], [0.97, 6.32, 2.73], [5.62, 5.62, 10.53], [4.73, 7.35, 1.65], [7.28, 3.31, 4.06], [5.56, 6.39, 7.64], [2.11, 2.64, 10.36], [6.53, 9.31, 6.25], [9.54, 7.65, 1.95], [5.88, 3.55, 1.37], [7.99, 4.83, 9.2], [5.77, 0.51, 2.81], [9.49, 1.57, 2.71], [6.9, 6.17, 2.14], [0.71, 7.49, 6.48], [3.03, 4.86, 1.14], [8.86, 4.42, 0.73], [6.64, 7.2, 4.72], [2.01, 3.02, 3.62], [1.45, 9.89, 7.02], [10.48, 3.7, 4.61]], "Si": [[4.64, 9.83, 8.71], [1.13, 3.65, 4.83], [10.02, 8.82, 0.94], [3.38, 9.59, 3.52], [6.34, 7.67, 1.75], [10.33, 8.14, 9.06], [4.56, 0.57, 1.67]]}}, "density": {"method": "The volume that VASP's r²SCAN+rVV10 gave after the learned potential's quench.", "known_error": "It was 4% from the measured density (root mean square) in 45 oxide glasses and dense films.", "g_per_cm3": 7.49}, "thermal_conductivity": {"method": "Calculated by the harmonic theory of Allen and Feldman, in r²SCAN+rVV10 without spin, by our plane-wave PAW DFT code. That relaxed the cell's atoms again at its volume, to 0.003 eV/Å, and found its force constants by perturbation theory, at 500 eV and Γ. They were interpolated to 4×4×4 wavevectors, with the long-ranged forces of the Born charges. A mode's diffusivity sums its couplings to the others by the heat flux, and we gave that sum's delta function a Gaussian's standard deviation of 1.1 meV, which is four spacings of the lower half of the modes. The modes have Bose–Einstein statistics, and the structure is frozen at every temperature. Anharmonicity, the long free paths of sound waves, any electrons' heat and a film's interfaces are left out.", "known_error": "It usually reads low, and it failed its check on films. For about 55 bulk oxide glasses at room temperature, it gave a median 0.8 of the measured value, and 0.65 to 1.1 for eight in ten. About a quarter of those were measured as diffusivities, which we multiplied by our own heat capacities. For 19 oxide and nitride films the median was 0.8 too, but that range was 0.5 to 1.6, and it predicted the changes between one laboratory's films no better than assuming none. In–Zn and In–Ga–Zn oxides read 0.45 to 0.75, and no oxide of Hf or Zr could be checked. Other temperatures are nearly unchecked, and the cold values can be much lower still, as Si₃N₄'s was at 100 K.", "at_300_k_w_per_m_k": 0.742, "along_x_y_and_z_at_300_k_w_per_m_k": [0.755, 0.76, 0.712], "by_temperature_w_per_m_k": {"100 K": 0.382, "150 K": 0.519, "200 K": 0.62, "250 K": 0.691, "300 K": 0.742, "400 K": 0.806, "500 K": 0.842, "600 K": 0.863}}, "dielectric_response": {"method": "Perturbation theory in r²SCAN+rVV10 by our DFT code, on a shifted 2×2×2 mesh, with the ions' part from the harmonic modes at Γ. One soft mode can dominate that part in a cell.", "known_error": "These weren't themselves checked against measurements. In 356 oxide cells both constants were a median 2% above those of a method in VASP, whose static constant erred by about 25% against measured oxides. That one was 1.6 to 1.8 times too high for five of nine films with much La or Zr, and only 0.4 to 0.6 of the four highest measured constants, those of Nb₂O₅, SrTa₂O₆, LaLuO₃ and a bismuth borate.", "electronic_dielectric_constant": 3.96, "static_dielectric_constant": 18.5, "mean_born_charges_e": {"Hf": 4.81, "La": 4.25, "O": -2.34, "Si": 3.46}}, "run_times": ["r²SCAN+rVV10 relaxation, perturbation theory with a field and Allen–Feldman sums in our DFT code (101 atoms): 776 s on 16 vCPUs (AMD EPYC)."]}